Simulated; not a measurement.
{"formula": "LaNbO4", "space_group": "I4_1/a", "property": "point defect", "of": {"defect": "O vacancy"}, "method": {"name": "DD-RSH-CAM supercell at one k-point, with the atoms held where r²SCAN left them after a search in PBEsol, and corrected for its size, with a higher spin's energy counted from its closed shell's by a second code", "program": "VASP 6.6.1, with our DFT code for the band gap and the permittivities, our DFT code for the energy of a higher spin against its closed shell, and pydefect 0.10.1 for the correction", "known_error": "Seven anion vacancies' levels were 0.2 eV from measured ones on average. None of those checks against measurement had a state whose energy was counted from its closed shell's by a second code, as one is here."}, "notes": ["Charges from +2 to −2 were calculated, in a supercell of 60 atoms whose images lie 10.3 Å apart. There, at one mean-value k-point, away from Γ, VASP relaxed ten defect structures with PBEsol, and then, with r²SCAN, the best at each charge that the defect held. A relaxation stops, often at its first step in the second functional, once it is predicted to gain under 4 meV more in the first or 8 meV in the second, and that gain is counted. One that runs out of steps may have up to 50 meV left. The size correction (after Kumagai and Oba) uses a static permittivity of 13.6 to 18.4 by axis.", "The remaining notes are on the crystal's structure and ground state.", "In a wide-gap oxide of Ti, V, Nb, Ta, Mo or W, the gap in r²SCAN is typically 0 to 15% below the measured edge of absorption, by our tests."], "caution": "Some of these results are doubtful; see the notes after them.", "values": {"host_band_gap_eV": 7.05, "stable_charges": [2, 1, 0, -1, -2], "transition_levels": [{"charges": "+2/+1", "above_valence_band_eV": 4.46, "below_conduction_band_eV": 2.59}, {"charges": "+1/0", "above_valence_band_eV": 4.78, "below_conduction_band_eV": 2.27}, {"charges": "0/-1", "above_valence_band_eV": 5.89, "below_conduction_band_eV": 1.16}, {"charges": "-1/-2", "above_valence_band_eV": 5.99, "below_conduction_band_eV": 1.06}]}, "structure": {"origin_choice": 2, "cell": {"a": 5.406, "c": 11.625}, "sites": [["La", "4a", 0, 0.25, 0.125], ["Nb", "4b", 0, 0.25, 0.625], ["O", "16f", 0.1609, 0.0067, 0.7109]], "relaxed_in": "r²SCAN", "starting_structure": "a calculated one from the Materials Project"}, "ground_state": {"method": "r²SCAN", "program": "our DFT code", "energy_above_hull_meV_per_atom": 0, "magnetic_order": "none"}, "notes_on_the_results": {"notes": ["VASP then ran DD-RSH-CAM on five of the defect's structures and on the perfect cell, with the atoms held. Those are the states that were stable in r²SCAN or might become so, and the hybrid hasn't tested any other charge. The valence-band top is the perfect cell's highest level, moved by r²SCAN's step from its k-point to the true top, and the gap of 7.0 eV is DD-RSH-CAM's by our DFT code. DD-RSH-CAM's share of exact exchange falls from 100% at short range to 23% at long range, which is the inverse of the crystal's electronic permittivity, and is half way between at 0.3 Å. Where a band edge is made of d levels whose shell isn't full, DD-RSH-CAM's gap can be far too wide: by 1 to 3 eV in the monoxides from MnO to NiO (Liu et al., 2020, J. Phys.: Condens. Matter 32, 015502). In our tests it is 0.7 eV too wide in TiO₂, whose shell is empty, and in LiCoO₂, whose cobalt has no moment, it is 6.5 eV where HSE06 gives 4.2.", "As the Fermi level rises through the gap, the defect's charge goes from +2 to +1, then 0, then −1, then −2. (+2/+1) lies 4.46 eV above the valence-band top and 2.59 eV below the conduction-band bottom. (+1/0) lies 4.78 eV above the valence-band top and 2.27 eV below the conduction-band bottom. (0/−1) lies 5.89 eV above the valence-band top and 1.16 eV below the conduction-band bottom. (−1/−2) lies 5.99 eV above the valence-band top and 1.06 eV below the conduction-band bottom.", "At a charge of +2, its nearest Nb (at first 1.87 Å away) moves about 0.9 Å outwards. At a charge of +1, with one unpaired electron and 77% of the atoms' spin on one Nb, its nearest Nb (at first 1.87 Å away) moves by under 0.05 Å on average. At a charge of 0, its nearest Nb (at first 1.87 Å away) moves about 0.05 Å inwards. At a charge of −1, with one unpaired electron and 89% of the atoms' spin on one Nb, its nearest Nb (at first 1.87 Å away) moves about 0.15 Å inwards. At a charge of −2, with two unpaired electrons and 80% of the atoms' spin on two Nb, its nearest Nb (at first 1.87 Å away) moves about 0.15 Å inwards.", "Where a closed shell's last filled and first empty orbitals lay close in energy and were at least partly localised, our DFT code relaxed it in r²SCAN both without spin and as a triplet. For the charge of −2, where they lay 0.34 eV apart, the triplet was then relaxed in VASP too, and there it lies 0.21 eV lower than the closed shell, and so takes its place. Our DFT code then ran DD-RSH-CAM on both spins, each held at its own structure in r²SCAN. The higher spin's energy is VASP's for the closed shell plus our DFT code's difference, and its atoms' spins are our DFT code's, by Hirshfeld's partition. In DD-RSH-CAM the triplet at −2 is 0.82 eV lower than the closed shell, and takes its place. No state with opposed spins and no net moment was sought.", "At a charge of −2, DD-RSH-CAM leaves a force of 1.4 eV/Å, net of any in the perfect cell, on an atom, so that state might gain up to some tenths of an eV by relaxing.", "Each charge's spin was chosen in PBEsol, unless a triplet was run as above, and at a k-point that splits degenerate levels, so a higher one may be the true one.", "The charge −1 is stable by only 0.05 eV, which is within this method's error, so it may not be stable at all. In the study in r²SCAN, the last electron at a charge of −1 and −2 is bound hardly more deeply, if at all, than one that traps itself in the perfect crystal, which gains 0.74 eV with its self-interaction avoided. So it may belong or pass to the host, and those charges may not be stable."]}, "run_times": {"this_property": ["Our DFT code, r²SCAN DFPT permittivity and Born charges with their ground state (12 atoms, 75 k-points, further k-points of its own for the field's response): 6 s on 16 vCPUs (AMD EPYC).", "Our DFT code, RPA@r²SCAN dielectric matrix at one q-point with its ground state (12 atoms, 4 k-points, 709 empty bands, 150 eV screening cutoff): 10 s on 16 vCPUs (AMD EPYC).", "Our DFT code, DD-RSH-CAM single point (12 atoms, 32 k-points): 19 s on 16 vCPUs (AMD EPYC).", "Our DFT code, DD-RSH-CAM's screened stand-in single point with band energies (12 atoms, 32 k-points, bands at 4 k-points): 41 s on 16 vCPUs (AMD EPYC).", "Our DFT code, r²SCAN single point (12 atoms, 75 k-points): 7 s on 4 vCPUs (AMD EPYC).", "Our DFT code, HSE06 single point with band energies (12 atoms, 32 k-points, bands at 4 k-points): 38 s on 16 vCPUs (AMD EPYC).", "Our DFT code, r²SCAN single point with band energies (12 atoms, 128 k-points, bands at 4 k-points): 9 s on 4 vCPUs (AMD EPYC).", "Our DFT code, r²SCAN DFPT Γ-point phonons, permittivity and Born charges with their ground state (12 atoms, 75 k-points, further k-points of its own for the field's response): 29 s on 16 vCPUs (AMD EPYC).", "pydefect, finite-size charge corrections, 19 runs: 2 to 4 s each on 4 vCPUs (AMD EPYC), summing to 54 s.", "Our DFT code, r²SCAN relaxation of a supercell's atoms, to compare its spins, 2 runs (59 atoms, 1 k-point): 3.8 min (5 steps) and 12 min (spin-polarised, 8 steps) on 4 vCPUs (Intel Xeon).", "Our DFT code, DD-RSH-CAM single point of a supercell, to compare its spins, 2 runs (59 atoms, 1 k-point): 5.0 min and 16 min (spin-polarised) on 4 vCPUs (Intel Xeon).", "Its runs, timed or not, include those on the perfect crystal, and the semilocal search for the defect's structures."]}}